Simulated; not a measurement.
{"subject": "A step of wet etching: the Si–O bond of SiF₃–OSi(NH₂)₃, attacked in water by water, helped by H₃PO₄, with 3 further water molecules", "context": "The cluster is a free molecule that stands for one site of silicon oxynitride, with no lattice to hold it. The etchant is met in hot phosphoric acid. Clusters and etchants are crossed systematically, so this needn't be a workable etch, and one step's rate isn't a film's etch rate.", "cluster_smiles": "N[Si](N)(N)[O:2][Si:1](F)(F)F", "etchant_smiles": "[OH2:3].OP(O)(O)=O", "numbered_atoms": "1 is the centre, 2 leaves it, and 3 or an atom like it attacks. Protons on N, O, S and halogens are free to move, so the names are of the starting forms.", "total_charge": 0, "method": {"search": "A learned potential (OrbMol-v2), with a correction for the solvent that we fitted to DFT, searched at random for the complexes, intermediates and saddles, with protons passing directly or by way of the other molecules. It kept only paths on which the named etchant breaks the named bond, though a water may bind the centre too, and which leave the cluster's other bonds whole. So an attack by another of the molecules, on another bond or on a capping group may be faster. Most of that search ran on a quicker network that we taught to copy the potential, which then refined the lowest. All structures are closed shells, so no path by way of radicals, or of the solid's own electrons and holes, was searched.", "structures_and_vibrations": "B3LYP-D4 in PySCF, in a C-PCM continuum of water with SMD's radii (but at least 2 Å for metals), then converged the lowest candidates, followed each saddle downhill to both its ends by relaxations in short steps, and gave the vibrations, by differences of its forces. Its basis is def2-SVP on H to F, and def2-TZVP on heavier atoms without the main groups' f functions, with diffuse functions on N, chalcogens and halogens. Every structure, vibration and energy here is from DFT or beyond. ", "energies": "Final energies are single points by PySCF, in the def2-TZVPD basis with density fitting, in SMD's continuum of water at 25 °C, with SMD18's radii for Br and I and at least 2 Å for each metal. Elements past Kr have def2's scalar-relativistic core potentials, and there is no other relativity, no spin–orbit coupling and no counterpoise correction. The second continuum is C-PCM, with 1.2 times the van der Waals radii (1.32 Å for H, and at least 2.4 Å for metals) and no surface tensions. The values in a vacuum are on the same structures. There most ions with two or more negative charges don't bind their last electrons, which only the basis holds in. CCSD(T) is a composite estimate of its basis limit in a vacuum, with ωB97M-V's solvation energy added: Hartree–Fock in quadruple zeta, MP2's correlation extrapolated from triple and quadruple zeta (both by PySCF), and Psi4's DLPNO-CCSD(T) less its local MP2 in triple zeta, with its normal cut-offs, but for a tight one on pairs and looser ones on triples. The bases are jun-cc-pV(n+d)Z for H, B to F and Al to Cl, cc-pwCVnZ for the d block, and aug-cc-pwCVnZ less its highest diffuse shell for the heavier p block, with core potentials from Cu on. The d block's outer cores and the heavier p block's d shells are correlated, and other cores are frozen. On 14 small reactions of ours, the local approximation was 0.014 eV (0.6% of their mean size) from canonical CCSD(T) on average, and at most 0.04 eV (3%), and bound every complex a little too weakly.", "charges_and_bond_orders": "Charges, Wiberg's bond orders (both in intrinsic atomic orbitals) and frontier levels are ωB97M-V's in SMD. Atoms are numbered by their lines in that point's own structure, and angles are in degrees.", "free_energies": "A free energy adds to each method's energy the zero-point and thermal terms of a rigid rotor and harmonic oscillator, with Grimme's free-rotor entropy for soft modes, at 1 mol/L. Each state is the lowest arrangement that was found for it, with no symmetry number or entropy of conformers, so values are for one bond. Changes of conformer and of hydrogen bonds, the moves of protons away from an intermediate's centre or within the reactants' and products' complexes, and a metal's uptake of water are all taken to be fast.", "barriers_and_rates": "The barrier is the largest rise in free energy along the path, from the separate reactants, their complex, or any intermediate that is reached before that rise's top. B3LYP-D4, with estimated thermal terms, judges which minima off the path are so reached. But where such a minimum seemed deep enough to raise the barrier, and its way in lay within about 30 kJ/mol of that top, ωB97M-V at 25 °C settles it for all methods. Every method's barrier is along the path that is lowest by ωB97M-V, which needn't be its own lowest. Rates are Eyring's, with no tunnelling or recrossing. The continuum is that of pure water at 25 °C at every temperature, which is a rough stand-in for a hot or concentrated bath, and its own entropy is counted in the energy. Bringing molecules together costs a gas's entropy here, so a barrier from the separate reactants probably grows too fast with temperature, by roughly 15 kJ/mol in 100 K, and these rates give no reliable activation energy. One sort of minimum off the path doesn't count towards the barrier: one with another of the molecules on its centre, if breaking the named bond from there was found to be clearly easier than returning to the path."}, "known_errors": "These calculations missed their check against measurements, in every method. On 31 measured rates of molecules in water, ωB97M-V's barriers are 13 kJ/mol (17%) off on average, which is over a hundredfold in rate. It orders 49 of 53 clearly different pairs of molecules' rates rightly, but its differences are about as far off as the measured ones are large. Against 19 etch rates of Si, Ge and their compounds, each taken as one site's barrier, it's 27 kJ/mol (30%) off, and orders only 16 of 21 clear pairs rightly, so it doesn't predict selectivities. Its 22 activation energies are 30 kJ/mol (51%) too low on average. No molecule tested an oxidation, fluoride's attack on Si, or any bond of Si or Ge but Si–O, and nothing tested HfO₂, ZrO₂, a low-k film or any III–V compound but AlN. For Si–O bonds, ωB97M-V's barriers are 13 kJ/mol (19%) too high on average for four methylsiloxanes with H₃O⁺ and OH⁻, but 30 (30%) too low against six etch rates of silica. Water's own path also runs in such a bath, so a barrier above water's doesn't mean that this etchant slows the step. In our own tests, three new searches in place of the one, with an earlier and less thorough way of following them up, moved 102 barriers by 4 kJ/mol (6%) on average, 13 of them by over 10, and by at most 26. Converging and vibrating the structures again in a triple-zeta basis on every atom moved 21 smaller cases' barriers by 1.2 kJ/mol (1.4%) on average, and by at most 4. The forces leave out the grid's response. Adding it, on a finer grid, moved 34 structures' free energies by 0.3 kJ/mol on average (0.4% of a typical barrier), and by at most 3.", "separate_reactants": {"about": "The zero of every level is the cluster alone at 1 mol/L, and the etchant together with its waters at 1 mol/L, each in the continuum.", "cluster": {"centre": "Si6", "centre's_charge": 2.14, "centre's_neighbours": [{"atoms": "Si6–O5", "group": "O(Si), which leaves", "length_ang": 1.574, "bond_order": 0.83, "charge": -1.02, "hydrogen_bonds_accepted": 0}, {"atoms": "Si6–F7", "group": "F", "length_ang": 1.587, "bond_order": 0.66, "charge": -0.57, "hydrogen_bonds_accepted": 0, "angle_from_the_leaving_atom": 111}, {"atoms": "Si6–F8", "group": "F", "length_ang": 1.589, "bond_order": 0.65, "charge": -0.57, "hydrogen_bonds_accepted": 0, "angle_from_the_leaving_atom": 113}, {"atoms": "Si6–F9", "group": "F", "length_ang": 1.588, "bond_order": 0.66, "charge": -0.57, "hydrogen_bonds_accepted": 0, "angle_from_the_leaving_atom": 113}], "highest_filled_eV": -9.486, "lowest_empty_eV": 0.623}, "etchant_with_its_waters": {"molecules": "H₃PO₄ + 4 H₂O", "highest_filled_eV": -11.133}}, "mechanism": "associative: the centre takes a new group, and the bond breaks afterwards", "lowest_path_found": [{"point": "the reactants' complex", "molecules": "Si₂H₇N₃OF₃⁺ + H₂PO₄⁻ + 4 H₂O", "free_energy_at_25_C_kJ_per_mol": {"ωB97M-V": 4.1, "PBE0-D3(BJ)": -0.3, "r²SCAN-D4": -1.6, "LC-ωPBE-D3(BJ)": 1.8, "ωB97M-V in C-PCM": 14.6}, "energy_without_thermal_terms_by_ωB97M-V_kJ_per_mol": -67.7, "centre": "Si6", "centre's_charge": 2.13, "centre's_neighbours": [{"atoms": "Si6–O5", "group": "O(Si), which leaves", "length_ang": 1.576, "bond_order": 0.79, "charge": -1.01, "hydrogen_bonds_accepted": 0}, {"atoms": "Si6–F7", "group": "F", "length_ang": 1.584, "bond_order": 0.66, "charge": -0.56, "hydrogen_bonds_accepted": 0, "angle_from_the_leaving_atom": 115}, {"atoms": "Si6–F8", "group": "F", "length_ang": 1.594, "bond_order": 0.65, "charge": -0.57, "hydrogen_bonds_accepted": 0, "angle_from_the_leaving_atom": 109}, {"atoms": "Si6–F9", "group": "F", "length_ang": 1.582, "bond_order": 0.66, "charge": -0.56, "hydrogen_bonds_accepted": 0, "angle_from_the_leaving_atom": 114}]}, {"point": "held point 1", "what": "No lower saddle was found for this part, in which Si6–O10 forms. In its place this is the structure relaxed with Si6–O10 held apart, from which DFT falls to the bonded side when it's let go.", "force_left_on_that_bond_eV_per_ang": 0.03, "free_energy_at_25_C_kJ_per_mol": {"ωB97M-V": 11.5, "PBE0-D3(BJ)": 1.1, "r²SCAN-D4": 0.3, "LC-ωPBE-D3(BJ)": 6.3, "ωB97M-V in C-PCM": 21.4}, "energy_without_thermal_terms_by_ωB97M-V_kJ_per_mol": -62.1, "centre": "Si6", "centre's_charge": 2.14, "centre's_neighbours": [{"atoms": "Si6–O5", "group": "O(Si), which leaves", "length_ang": 1.58, "bond_order": 0.78, "charge": -1.01, "hydrogen_bonds_accepted": 0}, {"atoms": "Si6–F7", "group": "F", "length_ang": 1.582, "bond_order": 0.67, "charge": -0.56, "hydrogen_bonds_accepted": 0, "angle_from_the_leaving_atom": 112}, {"atoms": "Si6–F8", "group": "F", "length_ang": 1.58, "bond_order": 0.67, "charge": -0.56, "hydrogen_bonds_accepted": 0, "angle_from_the_leaving_atom": 113}, {"atoms": "Si6–F9", "group": "F", "length_ang": 1.587, "bond_order": 0.66, "charge": -0.57, "hydrogen_bonds_accepted": 0, "angle_from_the_leaving_atom": 111}, {"atoms": "Si6–O10", "group": "OH₂", "length_ang": 3.369, "bond_order": 0, "charge": -0.79, "hydrogen_bonds_accepted": 1, "angle_from_the_leaving_atom": 78}]}, {"point": "intermediate 1", "what": "an adduct", "molecules": "Si₂H₉N₃O₂F₃⁺ + H₂PO₄⁻ + 3 H₂O", "free_energy_at_25_C_kJ_per_mol": {"ωB97M-V": -8.6, "PBE0-D3(BJ)": -18.2, "r²SCAN-D4": -19.3, "LC-ωPBE-D3(BJ)": -17.3, "ωB97M-V in C-PCM": -2.7}, "energy_without_thermal_terms_by_ωB97M-V_kJ_per_mol": -91.8, "centre": "Si6", "centre's_charge": 2.05, "centre's_neighbours": [{"atoms": "Si6–O5", "group": "O(Si), which leaves", "length_ang": 1.634, "bond_order": 0.68, "charge": -1.02, "hydrogen_bonds_accepted": 0}, {"atoms": "Si6–F7", "group": "F", "length_ang": 1.625, "bond_order": 0.61, "charge": -0.59, "hydrogen_bonds_accepted": 0, "angle_from_the_leaving_atom": 118}, {"atoms": "Si6–F8", "group": "F", "length_ang": 1.667, "bond_order": 0.56, "charge": -0.63, "hydrogen_bonds_accepted": 0, "angle_from_the_leaving_atom": 96}, {"atoms": "Si6–F9", "group": "F", "length_ang": 1.627, "bond_order": 0.6, "charge": -0.6, "hydrogen_bonds_accepted": 0, "angle_from_the_leaving_atom": 118}, {"atoms": "Si6–O18", "group": "OH₂", "length_ang": 1.853, "bond_order": 0.44, "charge": -0.73, "hydrogen_bonds_accepted": 0, "angle_from_the_leaving_atom": 92}]}, {"point": "saddle 1", "what": "Between the two ends of its descents, Si6–O17 forms.", "unstable_mode_per_cm": "62i", "that_mode_mostly_changes": ["Si6–O17"], "free_energy_at_25_C_kJ_per_mol": {"ωB97M-V": 7.1, "PBE0-D3(BJ)": 1.2, "r²SCAN-D4": -3.3, "LC-ωPBE-D3(BJ)": -2.3, "ωB97M-V in C-PCM": 19.4}, "energy_without_thermal_terms_by_ωB97M-V_kJ_per_mol": -72.4, "centre": "Si6", "centre's_charge": 2.03, "centre's_neighbours": [{"atoms": "Si6–O5", "group": "O(Si), which leaves", "length_ang": 1.65, "bond_order": 0.65, "charge": -1.02, "hydrogen_bonds_accepted": 0}, {"atoms": "Si6–F7", "group": "F", "length_ang": 1.639, "bond_order": 0.6, "charge": -0.6, "hydrogen_bonds_accepted": 0, "angle_from_the_leaving_atom": 143}, {"atoms": "Si6–F8", "group": "F", "length_ang": 1.623, "bond_order": 0.6, "charge": -0.6, "hydrogen_bonds_accepted": 0, "angle_from_the_leaving_atom": 110}, {"atoms": "Si6–F9", "group": "F", "length_ang": 1.665, "bond_order": 0.56, "charge": -0.62, "hydrogen_bonds_accepted": 0, "angle_from_the_leaving_atom": 92}, {"atoms": "Si6–O17", "group": "OH₂", "length_ang": 3.104, "bond_order": 0.04, "charge": -0.74, "hydrogen_bonds_accepted": 1, "angle_from_the_leaving_atom": 74}, {"atoms": "Si6–O18", "group": "OH₂", "length_ang": 1.827, "bond_order": 0.46, "charge": -0.72, "hydrogen_bonds_accepted": 0, "angle_from_the_leaving_atom": 87}]}, {"point": "intermediate 2", "what": "an adduct", "molecules": "Si₂H₁₁N₃O₃F₃⁺ + H₂PO₄⁻ + 2 H₂O", "free_energy_at_25_C_kJ_per_mol": {"ωB97M-V": -23.6, "PBE0-D3(BJ)": -23.7, "r²SCAN-D4": -33.1, "LC-ωPBE-D3(BJ)": -34.0, "ωB97M-V in C-PCM": -9.1}, "energy_without_thermal_terms_by_ωB97M-V_kJ_per_mol": -110.9, "centre": "Si6", "centre's_charge": 1.96, "centre's_neighbours": [{"atoms": "Si6–O5", "group": "O(Si), which leaves", "length_ang": 1.748, "bond_order": 0.53, "charge": -1.0, "hydrogen_bonds_accepted": 1}, {"atoms": "Si6–F7", "group": "F", "length_ang": 1.681, "bond_order": 0.53, "charge": -0.64, "hydrogen_bonds_accepted": 0, "angle_from_the_leaving_atom": 173}, {"atoms": "Si6–F8", "group": "F", "length_ang": 1.683, "bond_order": 0.52, "charge": -0.62, "hydrogen_bonds_accepted": 0, "angle_from_the_leaving_atom": 91}, {"atoms": "Si6–F9", "group": "F", "length_ang": 1.669, "bond_order": 0.54, "charge": -0.63, "hydrogen_bonds_accepted": 0, "angle_from_the_leaving_atom": 94}, {"atoms": "Si6–O17", "group": "OH₂", "length_ang": 1.875, "bond_order": 0.41, "charge": -0.7, "hydrogen_bonds_accepted": 0, "angle_from_the_leaving_atom": 88}, {"atoms": "Si6–O18", "group": "OH₂", "length_ang": 1.848, "bond_order": 0.43, "charge": -0.71, "hydrogen_bonds_accepted": 0, "angle_from_the_leaving_atom": 87}]}, {"point": "saddle 2", "what": "Between the two ends of its descents, H21 moves from O18 to O14.", "unstable_mode_per_cm": "528i", "that_mode_mostly_changes": ["O18–H21", "O14–H21"], "free_energy_at_25_C_kJ_per_mol": {"ωB97M-V": -27.9, "PBE0-D3(BJ)": -28.4, "r²SCAN-D4": -39.7, "LC-ωPBE-D3(BJ)": -38.6, "ωB97M-V in C-PCM": -18.0}, "energy_without_thermal_terms_by_ωB97M-V_kJ_per_mol": -106.0, "note": "By ωB97M-V, with the thermal terms, it lies under a neighbouring minimum, and so is no barrier from that side.", "centre": "Si6", "centre's_charge": 1.95, "centre's_neighbours": [{"atoms": "Si6–O5", "group": "O(Si), which leaves", "length_ang": 1.769, "bond_order": 0.51, "charge": -1.0, "hydrogen_bonds_accepted": 1}, {"atoms": "Si6–F7", "group": "F", "length_ang": 1.688, "bond_order": 0.53, "charge": -0.64, "hydrogen_bonds_accepted": 0, "angle_from_the_leaving_atom": 175}, {"atoms": "Si6–F8", "group": "F", "length_ang": 1.694, "bond_order": 0.51, "charge": -0.62, "hydrogen_bonds_accepted": 0, "angle_from_the_leaving_atom": 91}, {"atoms": "Si6–F9", "group": "F", "length_ang": 1.68, "bond_order": 0.53, "charge": -0.64, "hydrogen_bonds_accepted": 0, "angle_from_the_leaving_atom": 92}, {"atoms": "Si6–O17", "group": "OH₂", "length_ang": 1.892, "bond_order": 0.4, "charge": -0.7, "hydrogen_bonds_accepted": 0, "angle_from_the_leaving_atom": 87}, {"atoms": "Si6–O18", "group": "OH", "length_ang": 1.78, "bond_order": 0.5, "charge": -0.79, "hydrogen_bonds_accepted": 1, "angle_from_the_leaving_atom": 88}], "other_changing_bonds": [{"atoms": "O14–H21", "length_ang": 1.172, "bond_order": 0.45}, {"atoms": "O18–H21", "length_ang": 1.232, "bond_order": 0.38}]}, {"point": "intermediate 3", "what": "an adduct", "molecules": "Si₂H₁₀N₃O₃F₃ + H₃PO₄ + 2 H₂O", "free_energy_at_25_C_kJ_per_mol": {"ωB97M-V": -24.7, "PBE0-D3(BJ)": -23.7, "r²SCAN-D4": -34.1, "LC-ωPBE-D3(BJ)": -34.4, "ωB97M-V in C-PCM": -16.4}, "energy_without_thermal_terms_by_ωB97M-V_kJ_per_mol": -108.5, "centre": "Si6", "centre's_charge": 1.94, "centre's_neighbours": [{"atoms": "Si6–O5", "group": "O(Si), which leaves", "length_ang": 1.782, "bond_order": 0.5, "charge": -0.99, "hydrogen_bonds_accepted": 1}, {"atoms": "Si6–F7", "group": "F", "length_ang": 1.693, "bond_order": 0.52, "charge": -0.64, "hydrogen_bonds_accepted": 0, "angle_from_the_leaving_atom": 177}, {"atoms": "Si6–F8", "group": "F", "length_ang": 1.7, "bond_order": 0.51, "charge": -0.63, "hydrogen_bonds_accepted": 0, "angle_from_the_leaving_atom": 91}, {"atoms": "Si6–F9", "group": "F", "length_ang": 1.686, "bond_order": 0.53, "charge": -0.64, "hydrogen_bonds_accepted": 0, "angle_from_the_leaving_atom": 91}, {"atoms": "Si6–O17", "group": "OH₂", "length_ang": 1.899, "bond_order": 0.39, "charge": -0.7, "hydrogen_bonds_accepted": 0, "angle_from_the_leaving_atom": 87}, {"atoms": "Si6–O18", "group": "OH", "length_ang": 1.753, "bond_order": 0.55, "charge": -0.85, "hydrogen_bonds_accepted": 1, "angle_from_the_leaving_atom": 88}]}, {"point": "saddle 3", "what": "Between the two ends of its descents, H21 moves from O18 to O14.", "unstable_mode_per_cm": "250i", "that_mode_mostly_changes": ["O18–H21", "O14–H21"], "free_energy_at_25_C_kJ_per_mol": {"ωB97M-V": 1.0, "PBE0-D3(BJ)": -0.2, "r²SCAN-D4": -15.6, "LC-ωPBE-D3(BJ)": -10.1, "ωB97M-V in C-PCM": 10.7}, "energy_without_thermal_terms_by_ωB97M-V_kJ_per_mol": -73.7, "note": "By ωB97M-V, with the thermal terms, it lies under a neighbouring minimum, and so is no barrier from that side.", "centre": "Si6", "centre's_charge": 1.93, "centre's_neighbours": [{"atoms": "Si6–O5", "group": "O(Si), which leaves", "length_ang": 1.812, "bond_order": 0.48, "charge": -0.99, "hydrogen_bonds_accepted": 1}, {"atoms": "Si6–F7", "group": "F", "length_ang": 1.725, "bond_order": 0.48, "charge": -0.63, "hydrogen_bonds_accepted": 0, "angle_from_the_leaving_atom": 89}, {"atoms": "Si6–F8", "group": "F", "length_ang": 1.694, "bond_order": 0.52, "charge": -0.65, "hydrogen_bonds_accepted": 0, "angle_from_the_leaving_atom": 179}, {"atoms": "Si6–F9", "group": "F", "length_ang": 1.7, "bond_order": 0.51, "charge": -0.64, "hydrogen_bonds_accepted": 0, "angle_from_the_leaving_atom": 90}, {"atoms": "Si6–O17", "group": "OH", "length_ang": 1.761, "bond_order": 0.54, "charge": -0.83, "hydrogen_bonds_accepted": 1, "angle_from_the_leaving_atom": 90}, {"atoms": "Si6–O18", "group": "OH", "length_ang": 1.823, "bond_order": 0.47, "charge": -0.78, "hydrogen_bonds_accepted": 2, "angle_from_the_leaving_atom": 90}], "other_changing_bonds": [{"atoms": "O14–H21", "length_ang": 1.122, "bond_order": 0.51}, {"atoms": "O18–H21", "length_ang": 1.313, "bond_order": 0.32}]}, {"point": "intermediate 4", "what": "an adduct", "molecules": "Si₂H₉N₃O₃F₃⁻ + H₃PO₄ + H₃O⁺ + H₂O", "free_energy_at_25_C_kJ_per_mol": {"ωB97M-V": 1.5, "PBE0-D3(BJ)": 0.7, "r²SCAN-D4": -14.4, "LC-ωPBE-D3(BJ)": -9.4, "ωB97M-V in C-PCM": 10.2}, "energy_without_thermal_terms_by_ωB97M-V_kJ_per_mol": -73.9, "centre": "Si6", "centre's_charge": 1.92, "centre's_neighbours": [{"atoms": "Si6–O5", "group": "O(Si), which leaves", "length_ang": 1.817, "bond_order": 0.47, "charge": -0.99, "hydrogen_bonds_accepted": 1}, {"atoms": "Si6–F7", "group": "F", "length_ang": 1.726, "bond_order": 0.48, "charge": -0.63, "hydrogen_bonds_accepted": 0, "angle_from_the_leaving_atom": 89}, {"atoms": "Si6–F8", "group": "F", "length_ang": 1.697, "bond_order": 0.52, "charge": -0.65, "hydrogen_bonds_accepted": 0, "angle_from_the_leaving_atom": 179}, {"atoms": "Si6–F9", "group": "F", "length_ang": 1.702, "bond_order": 0.51, "charge": -0.65, "hydrogen_bonds_accepted": 0, "angle_from_the_leaving_atom": 89}, {"atoms": "Si6–O17", "group": "OH", "length_ang": 1.765, "bond_order": 0.53, "charge": -0.83, "hydrogen_bonds_accepted": 1, "angle_from_the_leaving_atom": 90}, {"atoms": "Si6–O18", "group": "OH", "length_ang": 1.808, "bond_order": 0.49, "charge": -0.8, "hydrogen_bonds_accepted": 2, "angle_from_the_leaving_atom": 90}]}, {"point": "saddle 4", "what": "Between the two ends of its descents, H31 moves from O15 to O5.", "unstable_mode_per_cm": "471i", "that_mode_mostly_changes": ["O15–H31", "O5–H31"], "free_energy_at_25_C_kJ_per_mol": {"ωB97M-V": 9.0, "PBE0-D3(BJ)": 7.3, "r²SCAN-D4": -8.1, "LC-ωPBE-D3(BJ)": -1.9, "ωB97M-V in C-PCM": 19.1}, "energy_without_thermal_terms_by_ωB97M-V_kJ_per_mol": -64.8, "centre": "Si6", "centre's_charge": 1.93, "centre's_neighbours": [{"atoms": "Si6–O5", "group": "OH(Si), which leaves", "length_ang": 1.93, "bond_order": 0.38, "charge": -0.9, "hydrogen_bonds_accepted": 0}, {"atoms": "Si6–F7", "group": "F", "length_ang": 1.718, "bond_order": 0.49, "charge": -0.62, "hydrogen_bonds_accepted": 0, "angle_from_the_leaving_atom": 85}, {"atoms": "Si6–F8", "group": "F", "length_ang": 1.688, "bond_order": 0.53, "charge": -0.64, "hydrogen_bonds_accepted": 0, "angle_from_the_leaving_atom": 176}, {"atoms": "Si6–F9", "group": "F", "length_ang": 1.699, "bond_order": 0.51, "charge": -0.64, "hydrogen_bonds_accepted": 0, "angle_from_the_leaving_atom": 86}, {"atoms": "Si6–O17", "group": "OH", "length_ang": 1.741, "bond_order": 0.56, "charge": -0.85, "hydrogen_bonds_accepted": 1, "angle_from_the_leaving_atom": 89}, {"atoms": "Si6–O18", "group": "OH", "length_ang": 1.767, "bond_order": 0.54, "charge": -0.83, "hydrogen_bonds_accepted": 2, "angle_from_the_leaving_atom": 89}], "other_changing_bonds": [{"atoms": "O5–H31", "length_ang": 1.167, "bond_order": 0.44}, {"atoms": "O15–H31", "length_ang": 1.246, "bond_order": 0.38}]}, {"point": "intermediate 5", "what": "an adduct", "molecules": "Si₂H₁₀N₃O₃F₃ + H₃PO₄ + 2 H₂O", "free_energy_at_25_C_kJ_per_mol": {"ωB97M-V": 0.7, "PBE0-D3(BJ)": -0.1, "r²SCAN-D4": -11.8, "LC-ωPBE-D3(BJ)": -8.9, "ωB97M-V in C-PCM": 6.9}, "energy_without_thermal_terms_by_ωB97M-V_kJ_per_mol": -77.0, "centre": "Si6", "centre's_charge": 1.95, "centre's_neighbours": [{"atoms": "Si6–O5", "group": "OH(Si), which leaves", "length_ang": 2.029, "bond_order": 0.3, "charge": -0.85, "hydrogen_bonds_accepted": 0}, {"atoms": "Si6–F7", "group": "F", "length_ang": 1.677, "bond_order": 0.54, "charge": -0.64, "hydrogen_bonds_accepted": 0, "angle_from_the_leaving_atom": 175}, {"atoms": "Si6–F8", "group": "F", "length_ang": 1.709, "bond_order": 0.49, "charge": -0.62, "hydrogen_bonds_accepted": 0, "angle_from_the_leaving_atom": 82}, {"atoms": "Si6–F9", "group": "F", "length_ang": 1.689, "bond_order": 0.53, "charge": -0.64, "hydrogen_bonds_accepted": 0, "angle_from_the_leaving_atom": 86}, {"atoms": "Si6–O17", "group": "OH", "length_ang": 1.727, "bond_order": 0.6, "charge": -0.9, "hydrogen_bonds_accepted": 1, "angle_from_the_leaving_atom": 88}, {"atoms": "Si6–O18", "group": "OH", "length_ang": 1.766, "bond_order": 0.54, "charge": -0.85, "hydrogen_bonds_accepted": 1, "angle_from_the_leaving_atom": 87}]}, {"point": "saddle 5", "what": "Between the two ends of its descents, Si6–O5 breaks.", "unstable_mode_per_cm": "59i", "that_mode_mostly_changes": ["O5–Si6"], "free_energy_at_25_C_kJ_per_mol": {"ωB97M-V": 8.1, "PBE0-D3(BJ)": 8.4, "r²SCAN-D4": -2.3, "LC-ωPBE-D3(BJ)": 2.2, "ωB97M-V in C-PCM": 15.0}, "energy_without_thermal_terms_by_ωB97M-V_kJ_per_mol": -76.2, "centre": "Si6", "centre's_charge": 1.97, "centre's_neighbours": [{"atoms": "Si6–O5", "group": "OH(Si), which leaves", "length_ang": 2.352, "bond_order": 0.17, "charge": -0.87, "hydrogen_bonds_accepted": 0}, {"atoms": "Si6–F7", "group": "F", "length_ang": 1.656, "bond_order": 0.56, "charge": -0.62, "hydrogen_bonds_accepted": 0, "angle_from_the_leaving_atom": 174}, {"atoms": "Si6–F8", "group": "F", "length_ang": 1.687, "bond_order": 0.52, "charge": -0.61, "hydrogen_bonds_accepted": 0, "angle_from_the_leaving_atom": 77}, {"atoms": "Si6–F9", "group": "F", "length_ang": 1.682, "bond_order": 0.54, "charge": -0.63, "hydrogen_bonds_accepted": 0, "angle_from_the_leaving_atom": 82}, {"atoms": "Si6–O17", "group": "OH", "length_ang": 1.712, "bond_order": 0.63, "charge": -0.89, "hydrogen_bonds_accepted": 1, "angle_from_the_leaving_atom": 84}, {"atoms": "Si6–O18", "group": "OH", "length_ang": 1.747, "bond_order": 0.56, "charge": -0.86, "hydrogen_bonds_accepted": 1, "angle_from_the_leaving_atom": 87}]}, {"point": "the products' complex", "molecules": "SiH₂O₂F₃⁻ + SiH₉N₃O²⁺ + H₂PO₄⁻ + 2 H₂O", "free_energy_at_25_C_kJ_per_mol": {"ωB97M-V": -13.5, "PBE0-D3(BJ)": -23.8, "r²SCAN-D4": -29.3, "LC-ωPBE-D3(BJ)": -23.1, "ωB97M-V in C-PCM": -6.4}, "energy_without_thermal_terms_by_ωB97M-V_kJ_per_mol": -95.8, "centre": "Si6", "centre's_charge": 1.99, "centre's_neighbours": [{"atoms": "Si6–O5", "group": "OH(Si), which leaves", "length_ang": 4.703, "bond_order": 0, "charge": -0.92, "hydrogen_bonds_accepted": 0}, {"atoms": "Si6–F7", "group": "F", "length_ang": 1.64, "bond_order": 0.59, "charge": -0.6, "hydrogen_bonds_accepted": 0}, {"atoms": "Si6–F8", "group": "F", "length_ang": 1.736, "bond_order": 0.47, "charge": -0.63, "hydrogen_bonds_accepted": 1}, {"atoms": "Si6–F9", "group": "F", "length_ang": 1.692, "bond_order": 0.51, "charge": -0.65, "hydrogen_bonds_accepted": 0}, {"atoms": "Si6–O10", "group": "OH", "length_ang": 1.672, "bond_order": 0.68, "charge": -0.88, "hydrogen_bonds_accepted": 1}, {"atoms": "Si6–O16", "group": "OH", "length_ang": 1.662, "bond_order": 0.7, "charge": -0.9, "hydrogen_bonds_accepted": 1}]}], "barrier": {"at_25_C_kJ_per_mol": {"ωB97M-V": 41.0, "PBE0-D3(BJ)": 40.6, "r²SCAN-D4": 35.3, "LC-ωPBE-D3(BJ)": 39.5, "ωB97M-V in C-PCM": 43.3}, "range_over_the_methods_kJ_per_mol": 8.0, "that_range_as_percent_of_ωB97M-V's_barrier": 20, "by_ωB97M-V_it_runs": "from intermediate 8, a side well that is reached more easily than that top, to saddle 4", "its_parts_by_ωB97M-V_kJ_per_mol": {"energy_in_a_vacuum": 27.7, "the_continuum": 15.9, "zero_point_energy": -8.9, "thermal_enthalpy": -5.7, "minus_T_times_entropy": 12.0}, "the_same_rise_by_the_structures'_B3LYP-D4_kJ_per_mol": 47.7}, "rates": [{"celsius": 25, "barrier_by_ωB97M-V_kJ_per_mol": 41.0, "log10_of_the_rate_per_second_with_1_mol_per_L_of_etchant": {"ωB97M-V": 5.6, "PBE0-D3(BJ)": 5.7, "r²SCAN-D4": 6.6, "LC-ωPBE-D3(BJ)": 5.9, "ωB97M-V in C-PCM": 5.2}}, {"celsius": 80, "barrier_by_ωB97M-V_kJ_per_mol": 42.8, "log10_of_the_rate_per_second_with_1_mol_per_L_of_etchant": {"ωB97M-V": 6.5, "PBE0-D3(BJ)": 6.6, "r²SCAN-D4": 7.3, "LC-ωPBE-D3(BJ)": 6.7, "ωB97M-V in C-PCM": 6.2}}, {"celsius": 160, "barrier_by_ωB97M-V_kJ_per_mol": 45.4, "log10_of_the_rate_per_second_with_1_mol_per_L_of_etchant": {"ωB97M-V": 7.5, "PBE0-D3(BJ)": 7.4, "r²SCAN-D4": 8.1, "LC-ωPBE-D3(BJ)": 7.6, "ωB97M-V in C-PCM": 6.7}}], "another_path": {"mechanism": "associative: the centre takes a new group, and the bond breaks afterwards", "points": ["the reactants' complex", "held point 1", "intermediate 1", "saddle 1", "intermediate 2", "saddle 2", "intermediate 3", {"point": "saddle 6", "what": "Between the two ends of its descents, H31 moves from O13 to O5.", "unstable_mode_per_cm": "397i", "that_mode_mostly_changes": ["O13–H31", "O5–H31"], "free_energy_at_25_C_kJ_per_mol": {"ωB97M-V": -1.4, "PBE0-D3(BJ)": -1.0, "r²SCAN-D4": -12.3, "LC-ωPBE-D3(BJ)": -10.5, "ωB97M-V in C-PCM": 9.0}, "energy_without_thermal_terms_by_ωB97M-V_kJ_per_mol": -77.2, "note": "By ωB97M-V, with the thermal terms, it lies under a neighbouring minimum, and so is no barrier from that side.", "centre": "Si6", "centre's_charge": 1.95, "centre's_neighbours": [{"atoms": "Si6–O5", "group": "OH(Si), which leaves", "length_ang": 1.88, "bond_order": 0.41, "charge": -0.89, "hydrogen_bonds_accepted": 0}, {"atoms": "Si6–F7", "group": "F", "length_ang": 1.678, "bond_order": 0.54, "charge": -0.64, "hydrogen_bonds_accepted": 0, "angle_from_the_leaving_atom": 178}, {"atoms": "Si6–F8", "group": "F", "length_ang": 1.69, "bond_order": 0.52, "charge": -0.62, "hydrogen_bonds_accepted": 1, "angle_from_the_leaving_atom": 89}, {"atoms": "Si6–F9", "group": "F", "length_ang": 1.684, "bond_order": 0.52, "charge": -0.62, "hydrogen_bonds_accepted": 0, "angle_from_the_leaving_atom": 89}, {"atoms": "Si6–O17", "group": "OH₂", "length_ang": 1.879, "bond_order": 0.41, "charge": -0.7, "hydrogen_bonds_accepted": 0, "angle_from_the_leaving_atom": 88}, {"atoms": "Si6–O18", "group": "OH", "length_ang": 1.724, "bond_order": 0.59, "charge": -0.87, "hydrogen_bonds_accepted": 1, "angle_from_the_leaving_atom": 87}], "other_changing_bonds": [{"atoms": "O5–H31", "length_ang": 1.149, "bond_order": 0.47}, {"atoms": "O13–H31", "length_ang": 1.279, "bond_order": 0.35}]}, {"point": "intermediate 6", "what": "an adduct", "molecules": "Si₂H₁₁N₃O₃F₃⁺ + H₂PO₄⁻ + 2 H₂O", "free_energy_at_25_C_kJ_per_mol": {"ωB97M-V": 2.4, "PBE0-D3(BJ)": 2.3, "r²SCAN-D4": -7.2, "LC-ωPBE-D3(BJ)": -6.8, "ωB97M-V in C-PCM": 14.3}, "energy_without_thermal_terms_by_ωB97M-V_kJ_per_mol": -77.0, "centre": "Si6", "centre's_charge": 1.96, "centre's_neighbours": [{"atoms": "Si6–O5", "group": "OH(Si), which leaves", "length_ang": 1.915, "bond_order": 0.38, "charge": -0.85, "hydrogen_bonds_accepted": 0}, {"atoms": "Si6–F7", "group": "F", "length_ang": 1.672, "bond_order": 0.54, "charge": -0.63, "hydrogen_bonds_accepted": 0, "angle_from_the_leaving_atom": 179}, {"atoms": "Si6–F8", "group": "F", "length_ang": 1.688, "bond_order": 0.52, "charge": -0.62, "hydrogen_bonds_accepted": 1, "angle_from_the_leaving_atom": 88}, {"atoms": "Si6–F9", "group": "F", "length_ang": 1.682, "bond_order": 0.53, "charge": -0.62, "hydrogen_bonds_accepted": 0, "angle_from_the_leaving_atom": 88}, {"atoms": "Si6–O17", "group": "OH₂", "length_ang": 1.869, "bond_order": 0.42, "charge": -0.7, "hydrogen_bonds_accepted": 0, "angle_from_the_leaving_atom": 88}, {"atoms": "Si6–O18", "group": "OH", "length_ang": 1.719, "bond_order": 0.59, "charge": -0.88, "hydrogen_bonds_accepted": 1, "angle_from_the_leaving_atom": 86}]}, {"point": "saddle 7", "what": "Between the two ends of its descents, Si6–O5 breaks and H33 moves from O17 to O16.", "unstable_mode_per_cm": "449i", "that_mode_mostly_changes": ["O16–H33", "O17–H33"], "free_energy_at_25_C_kJ_per_mol": {"ωB97M-V": 12.7, "PBE0-D3(BJ)": 13.6, "r²SCAN-D4": 0.2, "LC-ωPBE-D3(BJ)": 6.2, "ωB97M-V in C-PCM": 27.4}, "energy_without_thermal_terms_by_ωB97M-V_kJ_per_mol": -69.3, "centre": "Si6", "centre's_charge": 1.96, "centre's_neighbours": [{"atoms": "Si6–O5", "group": "OH(Si), which leaves", "length_ang": 2.099, "bond_order": 0.28, "charge": -0.85, "hydrogen_bonds_accepted": 0}, {"atoms": "Si6–F7", "group": "F", "length_ang": 1.664, "bond_order": 0.55, "charge": -0.63, "hydrogen_bonds_accepted": 0, "angle_from_the_leaving_atom": 177}, {"atoms": "Si6–F8", "group": "F", "length_ang": 1.683, "bond_order": 0.52, "charge": -0.62, "hydrogen_bonds_accepted": 0, "angle_from_the_leaving_atom": 84}, {"atoms": "Si6–F9", "group": "F", "length_ang": 1.684, "bond_order": 0.53, "charge": -0.62, "hydrogen_bonds_accepted": 0, "angle_from_the_leaving_atom": 84}, {"atoms": "Si6–O17", "group": "OH₂", "length_ang": 1.79, "bond_order": 0.5, "charge": -0.77, "hydrogen_bonds_accepted": 0, "angle_from_the_leaving_atom": 86}, {"atoms": "Si6–O18", "group": "OH", "length_ang": 1.716, "bond_order": 0.6, "charge": -0.88, "hydrogen_bonds_accepted": 1, "angle_from_the_leaving_atom": 87}], "other_changing_bonds": [{"atoms": "O16–H33", "length_ang": 1.232, "bond_order": 0.4}, {"atoms": "O17–H33", "length_ang": 1.182, "bond_order": 0.44}]}, "the products' complex"], "barrier_at_25_C_kJ_per_mol": {"ωB97M-V": 44.8, "PBE0-D3(BJ)": 45.8, "r²SCAN-D4": 37.8, "LC-ωPBE-D3(BJ)": 43.5, "ωB97M-V in C-PCM": 51.6}}, "other_minima": [{"point": "intermediate 7", "what": "an adduct", "molecules": "Si₂H₉PN₃O₅F₃ + 4 H₂O", "free_energy_at_25_C_kJ_per_mol": {"ωB97M-V": -20.7, "PBE0-D3(BJ)": -30.2, "r²SCAN-D4": -31.5, "LC-ωPBE-D3(BJ)": -30.7, "ωB97M-V in C-PCM": -9.2}, "energy_without_thermal_terms_by_ωB97M-V_kJ_per_mol": -105.4, "centre": "Si6", "centre's_charge": 2.02, "centre's_neighbours": [{"atoms": "Si6–O5", "group": "O(Si), which leaves", "length_ang": 1.669, "bond_order": 0.63, "charge": -1.0, "hydrogen_bonds_accepted": 0}, {"atoms": "Si6–F7", "group": "F", "length_ang": 1.707, "bond_order": 0.5, "charge": -0.61, "hydrogen_bonds_accepted": 1, "angle_from_the_leaving_atom": 89}, {"atoms": "Si6–F8", "group": "F", "length_ang": 1.63, "bond_order": 0.62, "charge": -0.59, "hydrogen_bonds_accepted": 0, "angle_from_the_leaving_atom": 123}, {"atoms": "Si6–F9", "group": "F", "length_ang": 1.71, "bond_order": 0.5, "charge": -0.62, "hydrogen_bonds_accepted": 1, "angle_from_the_leaving_atom": 91}, {"atoms": "Si6–O13", "group": "O(P)", "length_ang": 1.658, "bond_order": 0.66, "charge": -0.99, "hydrogen_bonds_accepted": 0, "angle_from_the_leaving_atom": 119}]}, {"point": "intermediate 8", "what": "an adduct", "molecules": "Si₂H₈N₃O₂F₃ + H₃PO₄ + 3 H₂O", "free_energy_at_25_C_kJ_per_mol": {"ωB97M-V": -32.0, "PBE0-D3(BJ)": -32.2, "r²SCAN-D4": -37.6, "LC-ωPBE-D3(BJ)": -37.3, "ωB97M-V in C-PCM": -24.2}, "energy_without_thermal_terms_by_ωB97M-V_kJ_per_mol": -108.4, "centre": "Si6", "centre's_charge": 2.0, "centre's_neighbours": [{"atoms": "Si6–O5", "group": "O(Si), which leaves", "length_ang": 1.643, "bond_order": 0.67, "charge": -1.01, "hydrogen_bonds_accepted": 0}, {"atoms": "Si6–F7", "group": "F", "length_ang": 1.63, "bond_order": 0.6, "charge": -0.6, "hydrogen_bonds_accepted": 0, "angle_from_the_leaving_atom": 117}, {"atoms": "Si6–F8", "group": "F", "length_ang": 1.732, "bond_order": 0.47, "charge": -0.61, "hydrogen_bonds_accepted": 1, "angle_from_the_leaving_atom": 91}, {"atoms": "Si6–F9", "group": "F", "length_ang": 1.717, "bond_order": 0.49, "charge": -0.63, "hydrogen_bonds_accepted": 1, "angle_from_the_leaving_atom": 90}, {"atoms": "Si6–O18", "group": "OH", "length_ang": 1.664, "bond_order": 0.7, "charge": -0.87, "hydrogen_bonds_accepted": 1, "angle_from_the_leaving_atom": 124}]}, {"point": "intermediate 9", "what": "an adduct", "molecules": "Si₂H₁₁PN₃O₆F₃ + 3 H₂O", "free_energy_at_25_C_kJ_per_mol": {"ωB97M-V": -36.7, "PBE0-D3(BJ)": -31.8, "r²SCAN-D4": -39.5, "LC-ωPBE-D3(BJ)": -41.5, "ωB97M-V in C-PCM": -30.1}, "energy_without_thermal_terms_by_ωB97M-V_kJ_per_mol": -128.0, "centre": "Si6", "centre's_charge": 1.94, "centre's_neighbours": [{"atoms": "Si6–O5", "group": "O(Si), which leaves", "length_ang": 1.721, "bond_order": 0.57, "charge": -1.02, "hydrogen_bonds_accepted": 0}, {"atoms": "Si6–F7", "group": "F", "length_ang": 1.718, "bond_order": 0.49, "charge": -0.62, "hydrogen_bonds_accepted": 1, "angle_from_the_leaving_atom": 174}, {"atoms": "Si6–F8", "group": "F", "length_ang": 1.675, "bond_order": 0.53, "charge": -0.64, "hydrogen_bonds_accepted": 0, "angle_from_the_leaving_atom": 93}, {"atoms": "Si6–F9", "group": "F", "length_ang": 1.689, "bond_order": 0.52, "charge": -0.63, "hydrogen_bonds_accepted": 0, "angle_from_the_leaving_atom": 94}, {"atoms": "Si6–O14", "group": "O(P)", "length_ang": 1.797, "bond_order": 0.47, "charge": -0.99, "hydrogen_bonds_accepted": 0, "angle_from_the_leaving_atom": 89}, {"atoms": "Si6–O18", "group": "OH₂", "length_ang": 1.892, "bond_order": 0.4, "charge": -0.7, "hydrogen_bonds_accepted": 0, "angle_from_the_leaving_atom": 88}]}], "ways_into_side_wells": [{"from": "intermediate 1", "to": "intermediate 9", "point": "saddle 8", "what": "Between the two ends of its descents, Si6–O14 forms.", "unstable_mode_per_cm": "65i", "that_mode_mostly_changes": ["Si6–O14"], "free_energy_at_25_C_kJ_per_mol": {"ωB97M-V": 8.7, "PBE0-D3(BJ)": 2.2, "r²SCAN-D4": -2.3, "LC-ωPBE-D3(BJ)": 2.7, "ωB97M-V in C-PCM": 10.8}, "energy_without_thermal_terms_by_ωB97M-V_kJ_per_mol": -77.8, "centre": "Si6", "centre's_charge": 2.02, "centre's_neighbours": [{"atoms": "Si6–O5", "group": "O(Si), which leaves", "length_ang": 1.655, "bond_order": 0.65, "charge": -1.01, "hydrogen_bonds_accepted": 0}, {"atoms": "Si6–F7", "group": "F", "length_ang": 1.644, "bond_order": 0.58, "charge": -0.6, "hydrogen_bonds_accepted": 0, "angle_from_the_leaving_atom": 149}, {"atoms": "Si6–F8", "group": "F", "length_ang": 1.624, "bond_order": 0.59, "charge": -0.6, "hydrogen_bonds_accepted": 0, "angle_from_the_leaving_atom": 106}, {"atoms": "Si6–F9", "group": "F", "length_ang": 1.668, "bond_order": 0.56, "charge": -0.62, "hydrogen_bonds_accepted": 0, "angle_from_the_leaving_atom": 92}, {"atoms": "Si6–O14", "group": "O(P)", "length_ang": 2.915, "bond_order": 0.06, "charge": -1.05, "hydrogen_bonds_accepted": 1, "angle_from_the_leaving_atom": 77}, {"atoms": "Si6–O18", "group": "OH₂", "length_ang": 1.83, "bond_order": 0.46, "charge": -0.72, "hydrogen_bonds_accepted": 0, "angle_from_the_leaving_atom": 89}]}, {"from": "intermediate 9", "to": "intermediate 7", "point": "saddle 9", "what": "Between the two ends of its descents, Si6–O18 breaks.", "unstable_mode_per_cm": "62i", "that_mode_mostly_changes": ["Si6–O18"], "free_energy_at_25_C_kJ_per_mol": {"ωB97M-V": -1.3, "PBE0-D3(BJ)": -5.3, "r²SCAN-D4": -9.9, "LC-ωPBE-D3(BJ)": -9.2, "ωB97M-V in C-PCM": 9.0}, "energy_without_thermal_terms_by_ωB97M-V_kJ_per_mol": -86.4, "centre": "Si6", "centre's_charge": 2.0, "centre's_neighbours": [{"atoms": "Si6–O5", "group": "O(Si), which leaves", "length_ang": 1.698, "bond_order": 0.6, "charge": -1.01, "hydrogen_bonds_accepted": 0}, {"atoms": "Si6–F7", "group": "F", "length_ang": 1.627, "bond_order": 0.59, "charge": -0.6, "hydrogen_bonds_accepted": 0, "angle_from_the_leaving_atom": 107}, {"atoms": "Si6–F8", "group": "F", "length_ang": 1.648, "bond_order": 0.58, "charge": -0.61, "hydrogen_bonds_accepted": 0, "angle_from_the_leaving_atom": 147}, {"atoms": "Si6–F9", "group": "F", "length_ang": 1.704, "bond_order": 0.52, "charge": -0.62, "hydrogen_bonds_accepted": 0, "angle_from_the_leaving_atom": 87}, {"atoms": "Si6–O14", "group": "O(P)", "length_ang": 1.72, "bond_order": 0.58, "charge": -1.0, "hydrogen_bonds_accepted": 0, "angle_from_the_leaving_atom": 90}, {"atoms": "Si6–O18", "group": "OH₂", "length_ang": 3.103, "bond_order": 0.04, "charge": -0.76, "hydrogen_bonds_accepted": 1, "angle_from_the_leaving_atom": 74}]}, {"from": "intermediate 1", "to": "intermediate 8", "point": "saddle 10", "what": "Between the two ends of its descents, H35 moves from O18 to O10.", "unstable_mode_per_cm": "335i", "that_mode_mostly_changes": ["O10–H35", "O18–H35"], "free_energy_at_25_C_kJ_per_mol": {"ωB97M-V": -6.2, "PBE0-D3(BJ)": -18.1, "r²SCAN-D4": -22.2, "LC-ωPBE-D3(BJ)": -17.2, "ωB97M-V in C-PCM": 2.6}, "energy_without_thermal_terms_by_ωB97M-V_kJ_per_mol": -83.1, "centre": "Si6", "centre's_charge": 2.03, "centre's_neighbours": [{"atoms": "Si6–O5", "group": "O(Si), which leaves", "length_ang": 1.649, "bond_order": 0.67, "charge": -1.01, "hydrogen_bonds_accepted": 0}, {"atoms": "Si6–F7", "group": "F", "length_ang": 1.681, "bond_order": 0.53, "charge": -0.64, "hydrogen_bonds_accepted": 0, "angle_from_the_leaving_atom": 94}, {"atoms": "Si6–F8", "group": "F", "length_ang": 1.637, "bond_order": 0.61, "charge": -0.59, "hydrogen_bonds_accepted": 0, "angle_from_the_leaving_atom": 118}, {"atoms": "Si6–F9", "group": "F", "length_ang": 1.688, "bond_order": 0.52, "charge": -0.64, "hydrogen_bonds_accepted": 0, "angle_from_the_leaving_atom": 94}, {"atoms": "Si6–O18", "group": "OH₂", "length_ang": 1.722, "bond_order": 0.58, "charge": -0.76, "hydrogen_bonds_accepted": 0, "angle_from_the_leaving_atom": 116}], "other_changing_bonds": [{"atoms": "O10–H35", "length_ang": 1.27, "bond_order": 0.36}, {"atoms": "O18–H35", "length_ang": 1.152, "bond_order": 0.47}]}], "net_reaction": {"about": "That bond's reaction with the neutral reagent, between separate molecules in the continuum with no explicit water, each at 1 mol/L but for water, which is pure. Against eight measured equilibria, ωB97M-V's net reactions are 28 kJ/mol (109%) too favourable for the four in which HF replaces a borate's OH, and 6 (47%) off on average for the rest.", "smiles": "N[Si](N)(N)O[Si](F)(F)F + O >> N[Si](N)(N)O + O[Si](F)(F)F", "free_energy_at_25_C_kJ_per_mol": {"ωB97M-V": 10.0, "PBE0-D3(BJ)": 10.7, "r²SCAN-D4": 9.5, "LC-ωPBE-D3(BJ)": 12.5, "CCSD(T)": 10.5, "ωB97M-V in C-PCM": 10.2}, "energy_without_thermal_terms_by_ωB97M-V_kJ_per_mol": 27.2}, "other_saddles_or_held_points": {"about": "These are the structures' own B3LYP-D4 energies, with no thermal terms, above the reactants' complex. None is on the paths above.", "list": [{"between": ["intermediate 8", "intermediate 3"], "is_a_saddle": true, "energy_kJ_per_mol": -11.9, "changing_bonds_ang": ["Si–O 3.01"]}, {"between": ["the reactants' complex", "intermediate 7"], "is_a_saddle": false, "energy_kJ_per_mol": 9.4, "changing_bonds_ang": ["Si–O 3.37"]}]}, "starts_in_the_search": 8963, "doubts": ["Some of these results are doubtful; see the notes after them."], "series": ["SiF₃ bound to another Si through O, in which what changes is the group that leaves", "SiF₃–OSi(NH₂)₃ with each etchant"], "structures_ang": {"the separate cluster": ["N -1.439 -0.045 1.647", "Si -0.482 -0.443 0.292", "N -1.521 -1.065 -0.890", "N 0.865 -1.498 0.346", "O 0.237 1.044 -0.050", "Si 1.352 1.809 -0.855", "F 0.982 3.342 -1.035", "F 1.585 1.226 -2.314", "F 2.766 1.776 -0.133", "H -2.011 -0.763 2.087", "H -1.089 0.612 2.341", "H -1.176 -1.535 -1.723", "H -2.473 -0.728 -1.004", "H 0.706 -2.501 0.424", "H 1.698 -1.232 0.868"], "the reactants' complex": ["N -1.425 2.734 2.548", "Si -0.841 1.405 1.706", "N -2.114 0.441 0.837", "N -0.080 0.297 2.699", "O -0.033 1.992 0.399", "Si 1.136 2.481 -0.538", "F 2.542 1.811 -0.250", "F 1.384 4.036 -0.287", "F 0.803 2.387 -2.081", "O 0.332 -2.511 1.652", "O -1.069 -1.645 -0.579", "P -0.166 -1.256 -1.732", "O 1.013 -0.324 -1.176", "O 0.392 -2.382 -2.553", "O -0.924 -0.269 -2.722", "O -2.561 1.637 -1.732", "O 2.670 -3.568 -1.719", "O 2.706 -1.775 0.296", "H -1.876 2.648 3.456", "H -1.611 3.628 2.101", "H -2.876 0.134 1.451", "H -1.715 -0.421 0.362", "H 0.078 -0.679 2.426", "H 0.525 0.595 3.461", "H -0.221 -2.268 0.873", "H 1.240 -2.321 1.341", "H 1.815 -3.187 -2.056", "H -2.527 0.984 0.055", "H 1.662 -0.802 -0.584", "H 2.456 -4.471 -1.442", "H -2.217 2.536 -1.865", "H -3.419 1.625 -2.185", "H -1.505 0.428 -2.309", "H 3.582 -1.430 0.525", "H 2.846 -2.491 -0.380"], "held point 1": ["N 1.483 1.043 0.633", "Si 1.424 1.376 -1.145", "N 2.284 0.190 -2.002", "N 1.990 2.946 -1.310", "O -0.165 1.113 -1.486", "Si -1.447 0.787 -2.349", "F -2.384 2.050 -2.521", "F -2.320 -0.382 -1.745", "F -1.040 0.327 -3.813", "O -2.803 1.463 0.660", "O -2.253 -2.014 2.213", "P -0.811 -1.548 1.745", "O -0.789 -0.041 1.556", "O -0.663 -2.261 0.323", "O 0.208 -2.084 2.713", "O -4.272 -0.793 1.041", "O 2.676 -1.312 1.868", "O 1.822 -2.286 -0.562", "H 0.557 0.644 0.998", "H 2.186 0.332 0.917", "H 1.905 -0.130 -2.895", "H 3.299 0.265 -2.064", "H 1.727 3.697 -0.675", "H 2.290 3.303 -2.215", "H -2.971 2.167 1.304", "H -2.026 0.955 1.019", "H -3.028 -1.570 1.741", "H 1.686 1.883 1.188", "H 0.275 -2.253 -0.049", "H -4.490 -1.182 0.180", "H -3.857 0.085 0.835", "H 1.836 -1.610 2.308", "H 3.405 -1.602 2.436", "H 1.986 -1.497 -1.128", "H 2.281 -2.058 0.280"], "intermediate 1": ["N 1.541 -0.600 -0.893", "Si 1.467 -0.728 0.806", "N 2.883 -1.350 1.459", "N -0.010 -1.757 1.102", "O 1.043 0.629 1.573", "Si 1.235 2.179 2.054", "F 0.230 2.749 3.197", "F 2.398 1.848 3.201", "F 2.271 3.124 1.229", "O -2.360 1.749 1.256", "O -2.148 -0.505 -0.129", "P -2.077 -0.557 -1.636", "O -1.910 0.911 -2.237", "O -3.556 -0.936 -2.127", "O -1.049 -1.486 -2.218", "O 0.492 1.908 -1.589", "O -0.273 -3.759 -0.924", "O -0.044 2.763 0.847", "H 0.805 -1.038 -1.458", "H 2.452 -0.714 -1.338", "H 3.386 -2.127 1.036", "H 3.146 -1.200 2.430", "H -0.158 -1.971 2.095", "H 0.025 -2.656 0.576", "H -2.342 0.911 0.712", "H -3.089 2.279 0.899", "H -0.878 -1.276 0.745", "H -1.016 1.320 -2.056", "H -3.633 -1.097 -3.082", "H 1.019 2.421 -2.220", "H 0.997 1.067 -1.403", "H -0.573 -2.985 -1.466", "H 0.544 -4.061 -1.348", "H 0.172 2.541 -0.108", "H -0.991 2.402 1.013"], "saddle 1": ["N -0.057 2.033 1.459", "Si -1.289 1.581 0.381", "N -2.635 2.581 0.531", "N -0.678 1.907 -1.322", "O -1.459 -0.020 0.336", "Si -2.238 -1.398 -0.128", "F -2.209 -3.032 0.006", "F -3.344 -1.050 -1.263", "F -3.274 -1.329 1.174", "O 2.254 3.037 0.078", "O 3.320 0.723 -0.544", "P 2.300 -0.480 -0.444", "O 3.022 -1.768 -0.701", "O 1.120 -0.212 -1.381", "O 1.796 -0.382 1.064", "O 1.443 -3.920 -0.073", "O 0.121 -2.297 1.678", "O -0.898 -1.625 -1.349", "H 0.525 1.293 1.853", "H -0.244 2.767 2.141", "H 0.000 -1.037 -1.348", "H -3.337 2.648 -0.205", "H -0.349 2.870 -1.462", "H -1.384 1.726 -2.048", "H 1.964 3.543 -0.697", "H 2.922 1.631 -0.344", "H -3.036 2.787 1.444", "H 0.930 -4.163 -0.859", "H 1.419 2.780 0.546", "H 2.042 -3.189 -0.372", "H 1.137 -1.099 1.337", "H 0.193 -2.637 2.582", "H 0.509 -3.001 1.096", "H 0.122 1.254 -1.505", "H -0.707 -2.524 -1.662"], "intermediate 2": ["N -0.011 2.383 1.378", "Si -1.184 1.515 0.489", "N -2.705 2.223 0.633", "N -0.728 1.730 -1.288", "O -0.935 -0.073 0.691", "Si -1.850 -1.479 0.201", "F -2.551 -2.896 -0.370", "F -2.923 -0.528 -0.681", "F -2.785 -1.490 1.583", "O 2.330 3.036 -0.132", "O 3.491 0.697 -0.373", "P 2.433 -0.478 -0.351", "O 3.169 -1.780 -0.447", "O 1.359 -0.230 -1.403", "O 1.734 -0.360 1.087", "O 1.369 -3.740 0.062", "O -0.600 -2.518 1.137", "O -0.724 -1.602 -1.259", "H 0.501 1.878 2.102", "H -0.273 3.306 1.725", "H 0.177 -1.078 -1.337", "H -3.506 1.875 0.109", "H -0.565 2.709 -1.550", "H -1.447 1.368 -1.927", "H 2.047 3.379 -0.994", "H 3.072 1.616 -0.303", "H -2.989 2.655 1.510", "H 1.133 -4.155 -0.782", "H 1.490 2.844 0.360", "H 2.073 -3.071 -0.159", "H 0.743 -0.348 1.043", "H -0.985 -3.122 1.792", "H 0.171 -3.011 0.662", "H 0.144 1.191 -1.482", "H -0.672 -2.448 -1.728"], "saddle 2": ["N -0.019 2.403 1.349", "Si -1.206 1.520 0.493", "N -2.739 2.184 0.698", "N -0.820 1.786 -1.298", "O -0.909 -0.062 0.658", "Si -1.816 -1.457 0.058", "F -2.562 -2.849 -0.539", "F -2.852 -0.443 -0.819", "F -2.814 -1.465 1.409", "O 2.316 2.998 -0.176", "O 3.460 0.682 -0.426", "P 2.436 -0.507 -0.369", "O 3.161 -1.806 -0.481", "O 1.359 -0.251 -1.450", "O 1.706 -0.394 1.041", "O 1.345 -3.798 0.005", "O -0.649 -2.545 1.073", "O -0.646 -1.562 -1.279", "H 0.488 1.911 2.087", "H -0.275 3.335 1.679", "H 0.403 -0.926 -1.394", "H -3.552 1.810 0.213", "H -0.736 2.777 -1.555", "H -1.540 1.378 -1.909", "H 2.034 3.343 -1.037", "H 3.033 1.605 -0.346", "H -2.993 2.631 1.576", "H 1.722 -4.432 0.634", "H 1.474 2.823 0.322", "H 2.063 -3.135 -0.166", "H 0.710 -0.332 0.986", "H -1.083 -3.138 1.707", "H 0.123 -3.050 0.633", "H 0.072 1.318 -1.541", "H -0.693 -2.351 -1.837"], "intermediate 3": ["N 0.007 2.433 1.329", "Si -1.196 1.523 0.523", "N -2.733 2.161 0.771", "N -0.871 1.781 -1.285", "O -0.872 -0.051 0.693", "Si -1.791 -1.455 0.095", "F -2.580 -2.845 -0.463", "F -2.841 -0.428 -0.760", "F -2.770 -1.437 1.467", "O 2.341 2.962 -0.200", "O 3.497 0.660 -0.349", "P 2.489 -0.534 -0.280", "O 3.212 -1.834 -0.362", "O 1.448 -0.283 -1.422", "O 1.701 -0.403 1.086", "O 1.390 -3.834 0.134", "O -0.627 -2.546 1.125", "O -0.646 -1.574 -1.228", "H 0.511 1.964 2.083", "H -0.245 3.375 1.632", "H 0.568 -0.880 -1.376", "H -3.560 1.755 0.338", "H -0.844 2.771 -1.557", "H -1.593 1.329 -1.861", "H 2.071 3.269 -1.080", "H 3.062 1.586 -0.303", "H -2.956 2.661 1.629", "H 1.190 -4.268 -0.710", "H 1.492 2.804 0.294", "H 2.095 -3.170 -0.075", "H 0.702 -0.318 1.002", "H -1.059 -3.124 1.774", "H 0.135 -3.060 0.687", "H 0.030 1.358 -1.558", "H -0.757 -2.349 -1.794"], "saddle 3": ["N -1.595 2.738 -0.641", "Si -1.395 1.803 0.752", "N -0.673 2.736 1.952", "N -3.155 1.394 1.199", "O -0.697 0.343 0.728", "Si -1.213 -1.166 -0.131", "F -2.418 -0.251 -0.961", "F -1.693 -2.559 -0.967", "F -2.320 -1.487 1.119", "O 1.380 -2.781 -2.678", "O 3.748 1.608 0.310", "P 2.764 0.368 0.190", "O 3.613 -0.861 0.214", "O 1.921 0.576 -1.085", "O 1.796 0.452 1.429", "O 2.167 -2.984 -0.213", "O 0.064 -2.067 0.680", "O -0.062 -0.778 -1.489", "H -0.859 3.380 -0.929", "H -2.120 2.391 -1.440", "H 1.006 -0.050 -1.252", "H -0.222 2.329 2.767", "H -3.729 2.227 1.378", "H -3.211 0.799 2.034", "H 0.833 -3.523 -2.977", "H 3.313 2.478 0.342", "H -0.883 3.723 2.077", "H 1.982 -3.021 -1.210", "H 0.744 -2.091 -2.362", "H 2.819 -2.220 -0.069", "H 0.807 0.399 1.196", "H 0.187 -1.830 1.610", "H 1.235 -2.606 0.193", "H -3.600 0.862 0.438", "H -0.535 -0.329 -2.206"], "intermediate 4": ["N -1.601 2.735 -0.646", "Si -1.390 1.802 0.746", "N -0.659 2.739 1.939", "N -3.144 1.388 1.207", "O -0.690 0.343 0.717", "Si -1.213 -1.168 -0.147", "F -2.421 -0.246 -0.966", "F -1.714 -2.563 -0.973", "F -2.314 -1.482 1.113", "O 1.374 -2.779 -2.667", "O 3.736 1.624 0.325", "P 2.769 0.374 0.197", "O 3.625 -0.848 0.209", "O 1.937 0.595 -1.093", "O 1.785 0.436 1.419", "O 2.165 -2.981 -0.203", "O 0.061 -2.075 0.671", "O -0.067 -0.793 -1.495", "H -0.880 3.395 -0.929", "H -2.120 2.382 -1.447", "H 1.061 -0.014 -1.250", "H -0.207 2.333 2.754", "H -3.719 2.219 1.388", "H -3.192 0.794 2.044", "H 0.822 -3.520 -2.962", "H 3.292 2.489 0.363", "H -0.875 3.724 2.065", "H 1.981 -3.020 -1.200", "H 0.741 -2.086 -2.342", "H 2.820 -2.224 -0.063", "H 0.792 0.386 1.178", "H 0.154 -1.869 1.611", "H 1.223 -2.595 0.201", "H -3.592 0.853 0.451", "H -0.538 -0.347 -2.215"], "saddle 4": ["N -1.665 2.756 -0.658", "Si -1.382 1.865 0.741", "N -0.623 2.820 1.895", "N -3.087 1.378 1.277", "O -0.628 0.407 0.708", "Si -1.226 -1.199 -0.180", "F -2.403 -0.186 -0.914", "F -1.862 -2.553 -0.962", "F -2.263 -1.421 1.148", "O 1.461 -2.740 -2.649", "O 3.737 1.614 0.342", "P 2.750 0.366 0.248", "O 3.619 -0.857 0.292", "O 2.034 0.551 -1.146", "O 1.697 0.459 1.351", "O 2.216 -2.963 -0.186", "O 0.043 -2.075 0.628", "O -0.102 -0.847 -1.497", "H -0.988 3.447 -0.973", "H -2.220 2.389 -1.427", "H 1.186 -0.008 -1.277", "H -0.116 2.434 2.686", "H -3.670 2.190 1.515", "H -3.075 0.757 2.096", "H 0.956 -3.499 -2.979", "H 3.294 2.478 0.393", "H -0.835 3.808 2.010", "H 2.052 -2.988 -1.190", "H 0.785 -2.086 -2.328", "H 2.855 -2.182 -0.012", "H 0.494 0.411 1.030", "H -0.197 -2.379 1.514", "H 1.284 -2.619 0.190", "H -3.566 0.855 0.531", "H -0.553 -0.382 -2.216"], "intermediate 5": ["N 0.051 2.463 1.342", "Si -1.175 1.566 0.568", "N -2.719 2.136 0.862", "N -0.894 1.793 -1.240", "O -0.833 -0.037 0.770", "Si -1.890 -1.596 0.016", "F -2.864 -2.779 -0.665", "F -2.722 -0.325 -0.768", "F -2.905 -1.404 1.352", "O 2.453 2.910 -0.179", "O 3.463 0.556 -0.423", "P 2.340 -0.512 -0.251", "O 3.096 -1.869 -0.428", "O 1.353 -0.296 -1.448", "O 1.613 -0.440 1.064", "O 1.506 -3.760 0.271", "O -0.845 -2.648 0.900", "O -0.746 -1.615 -1.330", "H 0.552 2.010 2.107", "H -0.165 3.426 1.604", "H 0.460 -0.875 -1.407", "H -3.542 1.739 0.415", "H -0.893 2.779 -1.528", "H -1.623 1.312 -1.786", "H 2.213 3.280 -1.043", "H 3.106 1.517 -0.347", "H -2.941 2.609 1.736", "H 1.330 -4.401 -0.435", "H 1.593 2.776 0.295", "H 2.500 -2.671 -0.170", "H 0.166 -0.264 0.969", "H -1.181 -2.889 1.774", "H 0.619 -3.351 0.490", "H 0.008 1.383 -1.533", "H -0.482 -2.519 -1.553"], "saddle 5": ["N 0.063 2.599 1.344", "Si -1.140 1.619 0.630", "N -2.710 2.155 0.886", "N -0.885 1.789 -1.189", "O -0.803 0.045 0.909", "Si -1.973 -1.741 -0.079", "F -2.935 -2.888 -0.787", "F -2.683 -0.393 -0.804", "F -2.983 -1.508 1.245", "O 2.505 2.901 -0.156", "O 3.467 0.541 -0.527", "P 2.340 -0.510 -0.291", "O 3.051 -1.880 -0.547", "O 1.294 -0.249 -1.437", "O 1.698 -0.444 1.061", "O 1.508 -3.763 0.298", "O -0.921 -2.713 0.858", "O -0.769 -1.695 -1.344", "H 0.518 2.232 2.182", "H -0.155 3.586 1.488", "H 0.436 -0.840 -1.397", "H -3.511 1.700 0.455", "H -0.916 2.762 -1.517", "H -1.608 1.267 -1.704", "H 2.279 3.326 -0.998", "H 3.132 1.504 -0.400", "H -2.959 2.637 1.747", "H 1.350 -4.462 -0.355", "H 1.641 2.791 0.320", "H 2.473 -2.672 -0.237", "H 0.174 -0.200 1.043", "H -1.265 -2.941 1.732", "H 0.611 -3.382 0.505", "H 0.023 1.389 -1.478", "H -0.348 -2.561 -1.454"], "the products' complex": ["N -1.132 3.381 2.053", "Si -0.565 2.020 1.276", "N 0.481 1.116 2.447", "N 0.660 2.380 -0.025", "O -1.706 1.081 0.705", "Si 2.298 -1.212 -0.205", "F 3.916 -1.463 -0.114", "F 2.634 0.489 -0.119", "F 2.056 -2.884 -0.294", "O 1.579 -1.036 -1.703", "O -3.082 -2.271 -2.394", "P -1.892 -1.813 -1.420", "O -2.161 -2.476 -0.106", "O -0.611 -2.404 -2.150", "O -1.795 -0.297 -1.405", "O 1.400 -1.068 1.187", "O -0.384 -2.933 1.854", "O 0.127 1.219 -2.464", "H -0.554 3.957 2.663", "H -1.986 3.854 1.762", "H -0.059 0.797 3.264", "H 1.265 1.671 2.819", "H 0.956 3.364 -0.022", "H 1.523 1.798 0.043", "H 1.342 -0.132 -2.002", "H -3.039 -1.881 -3.284", "H 0.901 0.240 1.992", "H 0.821 -1.840 1.438", "H 0.247 -1.900 -1.982", "H -0.054 1.592 -3.339", "H 0.314 2.157 -0.997", "H -0.093 -3.853 1.773", "H -1.042 -2.801 1.121", "H -0.652 0.648 -2.228", "H -1.713 0.498 -0.143"], "saddle 6": ["N 0.319 2.645 0.879", "Si -0.912 1.742 0.178", "N -2.436 2.296 0.589", "N -0.532 1.902 -1.612", "O -0.831 0.094 0.401", "Si -1.993 -1.262 -0.188", "F -3.017 -2.501 -0.671", "F -2.213 -0.391 -1.620", "F -3.263 -0.436 0.549", "O 2.213 2.196 -2.075", "O 3.246 -2.024 0.380", "P 2.443 -0.718 -0.084", "O 1.423 -0.533 1.047", "O 1.648 -1.086 -1.397", "O 3.371 0.413 -0.372", "O 0.515 -2.674 2.447", "O -1.788 -2.087 1.488", "O -0.591 -2.105 -0.729", "H 1.270 2.636 0.517", "H 0.292 2.889 1.867", "H 0.746 -1.533 -1.206", "H -3.239 1.674 0.613", "H -0.928 1.105 -2.130", "H 0.503 1.951 -1.811", "H 2.468 3.091 -1.807", "H 4.040 -2.213 -0.149", "H -2.677 3.284 0.590", "H 0.874 -3.503 2.093", "H 2.689 1.592 -1.451", "H 1.020 -1.955 1.998", "H 0.221 -0.234 0.726", "H -2.286 -1.674 2.212", "H -0.869 -2.363 1.850", "H -0.939 2.753 -2.017", "H -0.785 -2.975 -1.105"], "intermediate 6": ["N 0.379 2.708 0.844", "Si -0.873 1.814 0.175", "N -2.389 2.362 0.613", "N -0.532 1.935 -1.621", "O -0.805 0.159 0.425", "Si -1.995 -1.226 -0.151", "F -3.027 -2.456 -0.618", "F -2.212 -0.349 -1.577", "F -3.239 -0.373 0.593", "O 2.187 2.206 -2.125", "O 3.518 -1.851 0.371", "P 2.512 -0.671 -0.043", "O 1.495 -0.501 1.084", "O 1.730 -1.165 -1.327", "O 3.368 0.502 -0.389", "O 0.540 -2.613 2.439", "O -1.767 -2.022 1.525", "O -0.591 -2.056 -0.694", "H 1.321 2.698 0.460", "H 0.372 2.968 1.828", "H 0.805 -1.541 -1.123", "H -3.188 1.735 0.662", "H -0.957 1.138 -2.115", "H 0.501 1.960 -1.851", "H 2.443 1.932 -3.019", "H 3.078 -2.665 0.672", "H -2.637 3.348 0.604", "H 0.889 -3.438 2.067", "H 2.664 1.586 -1.515", "H 1.041 -1.886 1.987", "H 0.169 -0.161 0.735", "H -2.260 -1.611 2.253", "H -0.841 -2.302 1.877", "H -0.933 2.788 -2.030", "H -0.768 -2.951 -1.015"], "saddle 7": ["N 0.672 2.975 1.401", "Si -0.641 2.214 0.683", "N -2.119 2.784 1.212", "N -0.326 2.516 -1.112", "O -0.678 0.555 0.714", "Si -2.096 -0.711 -0.175", "F -3.288 -1.671 -0.828", "F -2.349 0.585 -1.219", "F -3.144 -0.007 0.940", "O 1.051 -3.584 -0.949", "O 3.443 0.825 -0.635", "P 2.379 -0.369 -0.628", "O 2.998 -1.663 -1.058", "O 1.293 0.126 -1.691", "O 1.738 -0.342 0.749", "O 0.612 -2.640 1.500", "O -1.645 -1.893 1.091", "O -0.818 -1.264 -1.179", "H 1.598 2.980 0.979", "H 0.715 3.112 2.409", "H 0.429 -0.411 -1.593", "H -2.952 2.201 1.189", "H -1.148 2.225 -1.659", "H 0.454 1.925 -1.458", "H 1.833 -2.994 -1.100", "H 4.050 0.818 -1.395", "H -2.308 3.770 1.370", "H 0.799 -3.184 0.685", "H 1.324 -4.476 -1.210", "H 1.147 -1.811 1.342", "H 0.256 0.143 0.772", "H -2.138 -1.803 1.921", "H -0.545 -2.259 1.320", "H -0.116 3.494 -1.345", "H -0.480 -2.166 -1.043"], "intermediate 7": ["N 2.112 0.637 -1.960", "Si 0.373 1.124 -1.743", "N -0.435 -0.474 -1.817", "N -0.228 2.124 -2.928", "O 0.348 1.696 -0.257", "Si -0.501 1.727 1.179", "F 0.955 2.036 2.014", "F -1.096 3.098 1.829", "F -1.976 1.558 0.331", "O 2.757 -1.106 0.047", "O -1.689 -2.011 2.300", "P -0.453 -1.259 1.916", "O -0.745 0.302 1.991", "O 0.151 -1.583 0.566", "O 0.630 -1.503 3.060", "O -3.388 -2.560 0.257", "O -3.152 -0.335 -1.327", "O 2.748 0.089 2.593", "H 2.302 0.174 -2.860", "H 2.740 1.452 -1.922", "H -0.184 -1.045 -2.635", "H -1.494 -0.408 -1.789", "H -0.145 3.138 -2.876", "H -0.444 1.799 -3.869", "H 2.435 -0.030 -1.185", "H 1.833 -1.399 0.253", "H -3.284 -1.143 -0.768", "H -0.196 -1.026 -0.937", "H 3.014 -0.638 0.868", "H -3.007 0.382 -0.681", "H -4.271 -2.670 0.639", "H -2.792 -2.375 1.030", "H 1.466 -0.969 2.942", "H 3.385 0.287 3.296", "H 2.233 0.911 2.446"], "intermediate 8": ["N -1.968 2.590 -2.061", "Si -1.007 1.236 -1.804", "N -1.983 -0.228 -1.257", "N -0.326 0.706 -3.253", "O -0.120 1.453 -0.479", "Si 1.210 1.561 0.480", "F 1.929 3.021 0.578", "F 2.247 1.167 -0.850", "F 0.217 1.954 1.825", "O -2.167 0.467 1.568", "O 0.199 -2.012 -0.612", "P 1.696 -2.308 -0.969", "O 2.536 -2.026 0.333", "O 2.096 -1.209 -2.039", "O 1.951 -3.656 -1.516", "O -0.727 -1.879 1.718", "O 0.977 -0.783 3.644", "O 1.873 0.277 1.304", "H -2.552 2.702 -2.886", "H -2.226 3.225 -1.310", "H -2.332 -0.076 -0.293", "H -2.780 -0.451 -1.863", "H 0.066 1.383 -3.905", "H 0.175 -0.179 -3.300", "H -2.820 0.643 2.262", "H -1.441 1.108 1.710", "H -0.111 -1.986 0.390", "H -1.372 -1.062 -1.213", "H 2.151 -0.286 -1.682", "H -1.322 -1.090 1.678", "H -0.073 -1.639 2.411", "H 0.482 -0.302 4.326", "H 1.669 -1.268 4.121", "H 1.510 0.065 2.196", "H 2.346 -1.117 0.747"], "intermediate 9": ["N -0.134 0.938 -2.230", "Si -1.536 1.139 -1.015", "N -2.797 2.008 -1.715", "N -0.841 2.017 0.272", "O -2.016 -0.361 -0.722", "Si -1.282 -1.914 -0.630", "F -0.518 -3.431 -0.368", "F -2.736 -2.699 -0.906", "F -0.853 -1.943 -2.264", "O 2.189 2.000 0.597", "O 2.468 -0.234 -1.006", "P 1.774 -1.362 -0.317", "O 2.012 -2.723 -1.094", "O 0.267 -1.113 -0.197", "O 2.343 -1.661 1.122", "O -0.961 0.197 2.470", "O 1.826 0.348 2.708", "O -1.688 -1.923 1.217", "H -0.330 0.164 -2.880", "H 0.018 1.781 -2.795", "H -2.755 3.011 -1.876", "H -3.534 1.557 -2.252", "H 0.177 2.102 0.354", "H -1.291 2.890 0.543", "H -1.007 0.885 1.756", "H 2.405 1.288 -0.051", "H 2.022 1.079 2.064", "H 1.274 -3.354 -0.940", "H -0.004 0.176 2.696", "H 2.377 0.508 3.490", "H 2.903 2.652 0.527", "H -1.361 -2.708 1.687", "H 2.187 -0.922 1.796", "H 0.774 0.704 -1.788", "H -1.374 -1.096 1.746"], "saddle 8": ["N -0.269 0.865 -2.411", "Si -1.546 1.171 -1.119", "N -2.910 1.947 -1.722", "N -0.791 2.121 0.072", "O -1.888 -0.324 -0.657", "Si -1.859 -1.970 -0.486", "F -1.004 -3.373 -0.533", "F -3.295 -2.371 0.156", "F -2.263 -2.196 -2.088", "O 2.137 1.784 0.805", "O 2.990 -0.362 -0.447", "P 1.945 -1.555 -0.414", "O 2.826 -2.783 -0.947", "O 0.840 -1.365 -1.409", "O 1.496 -1.818 1.012", "O -1.214 0.502 2.414", "O 1.493 0.154 2.876", "O -1.068 -1.756 1.150", "H -0.682 0.575 -3.306", "H 0.328 1.676 -2.609", "H -2.928 2.943 -1.927", "H -3.650 1.440 -2.203", "H 0.225 2.090 0.209", "H -1.143 3.066 0.227", "H -1.147 1.157 1.675", "H 2.684 0.489 0.002", "H 1.973 1.361 1.684", "H 3.541 -3.056 -0.347", "H -0.296 0.452 2.765", "H 2.022 -0.034 3.665", "H 2.801 2.474 0.957", "H -1.225 -0.868 1.629", "H 1.585 -0.631 2.278", "H 0.340 0.060 -2.089", "H -0.051 -1.866 1.138"], "saddle 9": ["N 1.084 -0.019 -2.001", "Si 1.632 0.511 -0.384", "N 3.293 0.339 -0.313", "N 1.285 2.287 -0.296", "O 0.614 -0.233 0.597", "Si 0.455 -0.447 2.273", "F 1.637 -1.461 2.745", "F -0.325 -0.016 3.660", "F 1.381 0.970 2.462", "O 1.369 -2.713 -1.628", "O -2.346 -1.078 0.126", "P -1.582 -2.200 0.794", "O -2.636 -3.187 1.521", "O -0.767 -1.629 2.015", "O -0.758 -3.097 -0.080", "O -1.388 2.748 -0.720", "O -1.637 0.316 -2.099", "O -1.978 1.265 1.392", "H 1.223 -1.070 -2.053", "H 1.576 0.411 -2.793", "H 3.748 -0.514 -0.635", "H 3.850 0.814 0.397", "H 1.486 2.647 0.648", "H 0.267 2.526 -0.487", "H 1.853 2.843 -0.949", "H -2.208 0.403 0.954", "H 0.569 -2.874 -1.054", "H -3.276 -2.721 2.083", "H -1.757 3.642 -0.768", "H -1.692 1.237 -1.766", "H 1.297 -3.343 -2.360", "H -1.730 2.335 0.120", "H -1.905 -0.238 -1.321", "H 0.037 0.128 -2.127", "H -2.670 1.418 2.051"], "saddle 10": ["N 1.560 -0.473 -0.797", "Si 1.618 -0.798 0.879", "N 2.976 -1.678 1.336", "N 0.052 -1.701 1.158", "O 1.457 0.462 1.875", "Si 1.118 2.071 1.994", "F -0.114 1.843 3.115", "F 1.932 2.942 3.116", "F 2.281 2.522 0.856", "O -2.381 1.940 1.063", "O -2.101 -0.377 -0.058", "P -2.052 -0.503 -1.565", "O -1.927 0.939 -2.235", "O -3.527 -0.939 -2.014", "O -1.012 -1.436 -2.115", "O 0.434 2.000 -1.574", "O -0.261 -3.715 -0.840", "O -0.080 2.672 0.912", "H 0.829 -0.932 -1.353", "H 2.446 -0.485 -1.303", "H 3.324 -2.462 0.789", "H 3.320 -1.692 2.294", "H -0.099 -1.925 2.148", "H 0.018 -2.593 0.616", "H -2.346 1.032 0.611", "H -2.945 2.502 0.507", "H -0.784 -1.158 0.824", "H -1.048 1.384 -2.059", "H -3.610 -1.148 -2.960", "H 0.979 2.493 -2.206", "H 0.943 1.175 -1.339", "H -0.552 -2.939 -1.384", "H 0.572 -4.006 -1.242", "H 0.162 2.621 -0.062", "H -1.184 2.363 1.015"]}, "notes_on_the_results": {"doubts": ["A side branch leads to intermediate 9, with another of the molecules bound to the centre. By our calculation of a like case, in which that molecule is the etchant, breaking the named bond from there, or one like it, is easier than returning to the path. That rival reaction may well be the main one, and the barrier leaves its branch out."]}, "run_times": ["search by a learned potential (OrbMol-v2) plus a model of solvation (35 atoms): 985 s on 32 vCPUs (Intel Xeon).", "convergence of saddles, with the descents to their ends, by B3LYP-D4 in C-PCM water, in PySCF, 14 runs (35 atoms): 791 to 2,344 s each on 16 vCPUs (AMD EPYC, Intel Xeon).", "relaxation of the lowest candidates by B3LYP-D4 in C-PCM water, in PySCF, 12 runs (35 atoms): 72 to 1,529 s each on 16 vCPUs (AMD EPYC, Intel Xeon).", "vibrations by B3LYP-D4 in C-PCM water, in PySCF, 44 runs (35 atoms): 650 to 2,101 s each on 32 vCPUs (AMD EPYC, Intel Xeon).", "def2-TZVPD single points in PySCF, in four functionals in SMD water, and in ωB97M-V also in C-PCM and a vacuum, 23 runs (35 atoms): 639 to 1,704 s each on 16 vCPUs (AMD EPYC, Intel Xeon).", "search by a learned potential (OrbMol-v2) plus a model of solvation, 4 runs (12 to 20 atoms): 99 to 636 s each on 16 vCPUs (AMD EPYC, Intel Xeon).", "relaxation of the lowest candidates by B3LYP-D4 in C-PCM water, in PySCF, 3 runs (15 to 20 atoms): 146 to 373 s each on 8 vCPUs (AMD EPYC, Intel Xeon).", "vibrations by B3LYP-D4 in C-PCM water, in PySCF, 3 runs (15 to 20 atoms): 196 to 352 s each on 16 vCPUs (AMD EPYC, Intel Xeon).", "def2-TZVPD single points in PySCF, in four functionals in SMD water, and in ωB97M-V also in C-PCM and a vacuum, 6 runs (3 to 20 atoms): 18 to 464 s each on 4 vCPUs (AMD EPYC, Intel Xeon).", "search by a learned potential (OrbMol-v2) plus a model of solvation, 2 runs (3 to 6 atoms): 10 to 93 s each on 4 vCPUs (AMD EPYC).", "relaxation of the lowest candidates by B3LYP-D4 in C-PCM water, in PySCF, 3 runs (3 to 12 atoms): 16 to 146 s each on 4 vCPUs (AMD EPYC).", "vibrations by B3LYP-D4 in C-PCM water, in PySCF, 3 runs (3 to 12 atoms): 7 to 191 s each on 4 vCPUs (AMD EPYC)."]}